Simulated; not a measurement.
{"material": "A free film of antipolar orthorhombic (Pbca) ZrO2 with (211) faces, 3 layers of cations thick, at its crystal's own lattice, bare", "series": ["A free film of ZrO2 with faces that come from the fluorite cube's {111}, 3 layers of cations thick, at its crystal's own lattice, bare. What changes is the phase and its face.", "A free film of antipolar orthorhombic (Pbca) ZrO2 with (211) faces, at its crystal's own lattice, bare. What changes is the thickness.", "A free film of a compound in the phase antipolar orthorhombic (Pbca) with (211) faces, 3 layers of cations thick, at its crystal's own lattice, bare. What changes is the compound."], "method": "Plane-wave PAW DFT in VASP 6.6.1, with static nuclei and a 600 eV cutoff, on a neutral periodic film of Zr24O48 with 14 Å of vacuum and a dipole correction. It was cut from the crystal's r²SCAN+rVV10 structure (indexed on a cell of 10.068, 5.263 and 5.085 Å at 90.0°, 90.0° and 90.0°), with a face of 7.318 × 12.447 Å at 88.8°. Energies are on a 1×1 k-mesh that is shifted off Γ. Levels are on a 2×2 one with Γ, which can miss a band's edge, and so are HSE06's energies, as differences from r²SCAN+rVV10's. One-shot HSE06 is HSE06's energy and levels on r²SCAN+rVV10's orbitals, without self-consistency. There is no vibrational energy, substrate or electrode. The learned potential PET-MAD, with an electrostatic term of ours, relaxed 417 arrangements of a face on 1 cut between the layers of cations, with the inside held, and then 27 whole films. It also relaxed 8 starts made from the forms that like films take at another thickness or strain, in a smaller cell or in a like compound. With steps from PET-MAD, r²SCAN+rVV10 relaxed 1 structure. No larger cell was searched, and no other phase unless this film or a like one fell into it. Every atom was free, with no symmetry. The other functionals' values are single points on that structure and on its crystal's. By our own marks, a film keeps its phase if at most a twentieth of its middle layers' bonds break, as few are new, and as vectors they lie within 0.35 Å of the crystal's on average. A bond that moves by over 1.2 Å counts as broken.", "known_errors": ["r²SCAN+rVV10's bare surface energies, as means over Wulff shapes, against 17 measured on oxides, nearly all by calorimetry on powders: 28% off on average (our mark is 25%), and 7 are too large in size; the changes between them are 79% off (mark 50%), and 37 of 49 go the right way. This missed our marks. The measurements disagree too: monoclinic ZrO2 has 3.45 J/m² by its heat of solution (Radha et al., 2009), and 1.93 by that of adsorbing water (Drazin and Castro, 2015).", "r²SCAN+rVV10's shifts of the outer atoms, against 18 from diffraction on TiO2, Al2O3, MgO and ZnO: 64% off on average (our mark is 40%), and 12 are too large in size; 16 of 18 have the right sign. This missed our marks.", "The crystals' ionisation energies in HSE06, one-shot or self-consistent, against 9 from photoemission on oxides and GaN: 7% off on average (our mark is 10%), and 3 are too large in size; the changes between them are 71% off (mark 50%), and 24 of 27 go the right way. This missed our marks.", "A search with twice the effort, from another seed, found a lower form, by over 0.02 J/m², in 0 of 40 bare films that keep their phase. The largest gain was 0.00 J/m², or 0% of their mean surface energy.", "The records give the forms so found, but a film with no such start may have missed as much.", "In PBEsol, Quantum ESPRESSO's energies for each area differ from VASP's by 1.1% on average, in 82 of our bare films.", "On average over the 319 of our bare ZrO2 films that had both, one-shot HSE06 differs from self-consistent HSE06 by 0.2% in the energy for each area, +0.05 eV (+0.6%) in the ionisation energy and +0.12 eV (+2.4%) in the gap."], "thickness_at_the_crystal's_density_nm": 0.89, "r²SCAN+rVV10_phase": "Of the 106 bonds that its middle has as cut, it has broken 0, and it has made 0 new. As vectors they lie 0.12 Å from the crystal's. The coordination there is 6.8. So it keeps its phase.", "energies": {"about": "The film's energy over that of its crystal, for the area of its two faces, so it's their mean.", "surface_energy_J_per_m2": {"r²SCAN+rVV10": 1.483, "r²SCAN": 1.246, "PBEsol": 1.195, "LDA": 1.436, "one-shot HSE06": 1.15, "spread_as_percent_of_the_main_value": 22}, "the_compound's_usual_phase": "monoclinic (P2₁/c)", "the_film's_energy_over_that_phase's_crystal_meV_per_cation": {"r²SCAN+rVV10": 723.4, "r²SCAN": 630.2, "PBEsol": 607.1, "LDA": 706.8, "one-shot HSE06": 599.3}, "its_own_crystal's_part_of_that_meV_per_cation": {"r²SCAN+rVV10": 21.0, "r²SCAN": 39.8, "PBEsol": 41.0, "LDA": 26.4, "one-shot HSE06": 54.5}}, "r²SCAN+rVV10_stress": {"about": "The film's stress beyond its crystal's, as the mean of its two faces. It's positive where a face would shrink, and x is along the cell's first axis.", "surface_stress_N_per_m": {"xx": 3.53, "yy": 3.66, "xy": 0.13}}, "levels_eV": {"the_top's_vacuum_over_the_bottom's": {"r²SCAN+rVV10": 0.0, "r²SCAN": 0.0, "PBEsol": 0.0, "LDA": 0.0}, "about_the_edges": "Against the vacuum beside each face. The film's own edges are its last filled and first empty levels, wherever in the film they lie. The crystal's edges are those of the bulk, placed by the mean potential at the middle layers' cations, so they leave out surface states and confinement.", "the_film's_own_edges": {"r²SCAN+rVV10": {"top": {"ionisation_energy": 7.02, "electron_affinity": 3.08}, "bottom": {"ionisation_energy": 7.02, "electron_affinity": 3.08}, "gap": 3.94}, "one-shot HSE06": {"top": {"ionisation_energy": 7.76, "electron_affinity": 2.63}, "bottom": {"ionisation_energy": 7.76, "electron_affinity": 2.63}, "gap": 5.13}}, "the_crystal's_edges": {"r²SCAN+rVV10": {"top": {"ionisation_energy": 7.41, "electron_affinity": 3.07}, "bottom": {"ionisation_energy": 7.42, "electron_affinity": 3.08}, "gap": 4.34}, "one-shot HSE06": {"top": {"ionisation_energy": 8.16, "electron_affinity": 2.61}, "bottom": {"ionisation_energy": 8.17, "electron_affinity": 2.62}, "gap": 5.55}}}, "r²SCAN+rVV10_structure": {"about": "Coordinations are Hoppe's effective ones, with their weighted bond lengths. An anion's charge is Bader's, with its hydrogens'. A face's anions are those down to 1.2 Å under its outer layer of cations.", "space_group_within_0.05_A": "P-1", "its_cut_leaves_two_like_faces": true, "the_crystal": {"coordination": 6.8, "bond_A": 2.151, "bader_charge_e": 2.68, "anions": ["8 O on 3 cations at 2.12 Å, -1.34 e", "8 O on 4 cations at 2.19 Å, -1.35 e"]}, "layers_of_cations_from_the_top": {"coordination": [5.7, 6.8, 5.7], "bond_A": [2.125, 2.148, 2.125], "bader_charge_e": [2.65, 2.68, 2.65]}, "spacings_between_them_A": [2.971, 2.971], "their_changes_from_the_crystal's_percent": [0.4, 0.4], "each_face's_anions_and_any_foreign_ones_inside": {"top": ["3 O on 2 cations at 2.00 Å, -1.25 e", "8 O on 3 cations at 2.17 Å, -1.34 e", "4 O on 4 cations at 2.19 Å, -1.35 e"], "bottom": ["3 O on 2 cations at 2.00 Å, -1.25 e", "8 O on 3 cations at 2.17 Å, -1.34 e", "4 O on 4 cations at 2.19 Å, -1.35 e"]}, "cell_A": [[7.318, 0.0, 0.0], [0.251, 12.445, 0.0], [0.0, 0.0, 22.3]], "fractional_positions": {"O": "0.4708 0.7445 0.6851; 0.5826 0.1480 0.6760; 0.8559 0.6419 0.6751; 0.7271 0.9210 0.6742; 0.1911 0.4047 0.6673; 0.2173 0.9401 0.6663; 0.7003 0.4231 0.6628; 0.9756 0.1593 0.6465; 0.2202 0.6037 0.6425; 0.9648 0.8209 0.6077; 0.4544 0.3235 0.6052; 0.9515 0.3469 0.5921; 0.5904 0.6080 0.5903; 0.3276 0.1130 0.5902; 0.4560 0.8579 0.5896; 0.7165 0.0284 0.5787; 0.9626 0.5614 0.5530; 0.0684 0.9795 0.5458; 0.3368 0.4777 0.5420; 0.2156 0.7391 0.5398; 0.6975 0.2352 0.5386; 0.7124 0.7666 0.5317; 0.1974 0.2640 0.5254; 0.7000 0.4313 0.5092; 0.4570 0.9864 0.4908; 0.9598 0.1537 0.4746; 0.4446 0.6513 0.4683; 0.4597 0.1824 0.4614; 0.9414 0.6787 0.4601; 0.8203 0.9400 0.4579; 0.0888 0.4382 0.4542; 0.1944 0.8564 0.4469; 0.4408 0.3889 0.4213; 0.7011 0.5599 0.4104; 0.8298 0.3048 0.4097; 0.5664 0.8100 0.4096; 0.2056 0.0708 0.4078; 0.7028 0.0942 0.3948; 0.1923 0.5968 0.3923; 0.9368 0.8141 0.3575; 0.1817 0.2583 0.3534; 0.4568 0.9949 0.3371; 0.9398 0.4776 0.3337; 0.9659 0.0131 0.3326; 0.4301 0.4966 0.3258; 0.3010 0.7760 0.3248; 0.5750 0.2697 0.3239; 0.6862 0.6733 0.3150", "Zr": "0.4931 0.0080 0.6417; 0.9690 0.5117 0.6390; 0.6975 0.7525 0.6355; 0.2530 0.7739 0.6345; 0.9544 0.9884 0.6338; 0.7142 0.2654 0.6325; 0.4333 0.4921 0.6289; 0.1833 0.2624 0.6197; 0.9702 0.8309 0.5108; 0.4691 0.3349 0.5060; 0.2266 0.0905 0.5037; 0.7152 0.5979 0.5033; 0.4418 0.8200 0.4967; 0.9305 0.3272 0.4963; 0.6881 0.0826 0.4940; 0.1868 0.5869 0.4892; 0.9739 0.1552 0.3802; 0.7236 0.9258 0.3709; 0.4430 0.1526 0.3675; 0.2028 0.4293 0.3662; 0.9041 0.6439 0.3655; 0.4595 0.6655 0.3644; 0.1879 0.9062 0.3609; 0.6642 0.4097 0.3582"}}, "run_times": ["a crystal's r²SCAN+rVV10 relaxation in VASP, with steps from PET-MAD, 10 runs (12 to 24 atoms): 274 to 1,537 s each on 16 vCPUs (AMD EPYC, Intel Xeon).", "a search of the faces with the learned potential PET-MAD, 2 runs (72 atoms): 284 to 704 s each on 16 vCPUs (AMD EPYC).", "a film's r²SCAN+rVV10 relaxation in VASP, with steps from PET-MAD (72 atoms): 516 s on 16 vCPUs (Intel Xeon).", "relaxations with the learned potential PET-MAD (72 atoms): 126 s on 8 vCPUs (AMD EPYC).", "a film's single points in VASP, in r²SCAN+rVV10, r²SCAN, PBEsol and the LDA, with Bader's charges by critic2 (72 atoms): 1,398 s on 16 vCPUs (Intel Xeon).", "a film's one-shot HSE06 single point in VASP, after one in r²SCAN+rVV10 (72 atoms): 1,984 s on 32 vCPUs (Intel Xeon).", "a crystal's single points in VASP, in r²SCAN+rVV10, r²SCAN, PBEsol and the LDA, with Bader's charges by critic2 (24 atoms): 391 s on 8 vCPUs (AMD EPYC).", "a crystal's one-shot HSE06 single point in VASP, after one in r²SCAN+rVV10, 2 runs (24 atoms): 330 to 955 s each on 16 vCPUs (AMD EPYC).", "a crystal's single points in VASP, in r²SCAN+rVV10, r²SCAN, PBEsol and the LDA, with Bader's charges by critic2, 2 runs (12 to 24 atoms): 179 to 523 s each on 16 vCPUs (AMD EPYC).", "a crystal's one-shot HSE06 single point in VASP, after one in r²SCAN+rVV10 (12 atoms): 197 s on 8 vCPUs (AMD EPYC).", "a crystal's r²SCAN+rVV10 relaxation in VASP, with steps from PET-MAD, 2 runs (12 atoms): 330 to 446 s each on 8 vCPUs (Intel Xeon)."]}